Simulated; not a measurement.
{"material": "Hf0.25Zr0.75O2 with Mg on 3.12% of the cation sites and compensating vacancies on 1.56% of the O sites, stress-free", "series": ["Fluorite oxides with 1 Mg on cation sites and 1 anion vacancy, in a cell of 32 formula units, stress-free: the host changes", "Hf0.25Zr0.75O2 with 1 X on cation sites and 1 anion vacancy, in a cell of 32 formula units, stress-free: the element X changes", "Hf0.25Zr0.75O2 with n Mg on cation sites and n anion vacancies, in a cell of 32 formula units, stress-free: the number n changes"], "method": "Plane-wave PAW DFT in our DFT code, with static nuclei, in a neutral periodic cell of 32 formula units, Zr24Hf7MgO63. Structures were searched with the learned potential PET-MAD, which also proposed the steps, and relaxed on r²SCAN+rVV10's forces at the k-point (¼, ¼, ¼). Values in r²SCAN, PBEsol and LDA are each relaxed again in that functional, on its own lattice, and HSE06's are single points on the r²SCAN+rVV10 structures. Energies, gaps and charges are taken on four k-points that include Γ, after a search for lower electronic states, which also tries spin in the main method, and in the others if the gap is narrow. A gap is between the last filled and the first empty level there, a defect's included. The smooth cutoff is centred at 570 eV, or 510 eV in HSE06. The cell's edges are free and its angles held. The polar phase's long axis is a, its polar and spacer layers alternate along b, and its polar axis is c. Space groups are those of the pure oxides. The starting state was tested for a plateau by relaxing its atoms further, towards 0.001 eV/Å, and then its cell if they moved, and any fall of over 0.5 meV per formula unit was kept. The reversed states and any minimum on a route weren't tested so. The cations are in one fixed quasi-random arrangement. Coordinations are Hoppe's effective ones, with their weighted bond lengths. The dopants' and vacancies' sites aren't searched again in the reversed state, so it can differ in energy. Uniform reversal is a climbing elastic band on which the rows of anions along c are held in step, as is the ions' net shift along a and b. The atoms are otherwise free. A barrier is its top over the starting state. That top wasn't tested for a second unstable direction, so a lower way may lie beside it. The polarisation is half the charge that a reversal moves along c, by Berry phases. Those phases, and the images' and the reversed state's energies, are at (¼, ¼, ¼). The steepest slope is the field along c at which the band's own path would run downhill throughout. Nothing is relaxed in a field, so it only estimates the intrinsic coercive field. Real films switch by nuclei and moving walls, at lower fields. The free path holds no atoms, and its barrier depends on the cell's size. It was searched with PET-MAD, on which its way between the saddles rests. The other methods have only the saddle that is highest in the main one.", "known_errors": ["The checks against measurements give mean differences, for r²SCAN+rVV10 unless another method is named. Our marks were set beforehand. A value's is in brackets, and changes between compositions or stresses have to be within 50% of their size, with 80% going the right way.", "The polarisation by the tetragonal route, against spontaneous ones inferred from Y-doped HfO2 films: 12% off on 3 values (mark 20%). This met our marks.", "That polarisation, against √3 times the remanent one of (111) HfO2 films with Ce, Y or Zr: 2.1 times as large on 5 values (mark 20%); the changes are 46% off; 2 of 2 go the right way. This missed our marks. A remanent value counts only the part of a film that is polar and switches.", "The steepest slope of a uniform reversal's energy against its polarisation, on the route where it's least, against the coercive fields along c of (111) HfO2 films with Ce, Y or Zr: 7.7 times as large on 5 values (mark 50%). This missed our marks. Films switch by nuclei and moving walls.", "Barriers have no measured values. Other dopants weren't checked, nor the effects of vacancies or strain.", "VASP's r²SCAN+rVV10 differs by 4% on 22 barriers (of 74 meV per formula unit on average).", "In undoped crystals, on 24 barriers (of 106 meV per formula unit on average), the differences from the RPA are 5% for r²SCAN+rVV10, 7% for r²SCAN, 5% for PBEsol, 9% for LDA and 12% for HSE06.", "The free path is searched twice, the second time harder, and the lower sound one is kept. ", "Our DFT code warns that the Berry phases' mesh is coarse, but 2×2×4 k-points changed 15 polarisations by 0.3% at most.", "Another quasi-random arrangement of the dopants changed 48 uniform barriers by 11% on average, and 37 meV per formula unit at most."], "starting_state": {"r²SCAN+rVV10": {"a_b_c_A": [5.252, 5.049, 5.085], "volume_per_cation_site_A3": 33.71, "by_element": {"Mg": {"coordination": 5.5, "bond_A": 2.105, "bader_charge_e": 1.77}, "Zr": {"coordination": 6.6, "bond_A": 2.141, "bader_charge_e": 2.69}, "Hf": {"coordination": 6.8, "bond_A": 2.133, "bader_charge_e": 2.73}, "O": {"coordination": 3.4, "bond_A": 2.138, "bader_charge_e": -1.35}}, "mean_anion_shifts_from_fluorite_A": {"tetragonal_along_a": 0.345, "polar_along_c": 0.273, "antipolar_along_c": 0.271}}, "gap_eV": {"r²SCAN+rVV10": 4.01, "HSE06": 5.16}}, "uniform_reversal": {"by the tetragonal structure": {"motion": "The threefold oxygens go back through their fluorite sites, and the same layers end polar.", "barrier_meV_per_formula_unit": {"r²SCAN+rVV10": 37.7, "r²SCAN": 37.9, "PBEsol": 36.2, "LDA": 32.1, "HSE06": 37.4}, "polarisation_uC_per_cm2": {"r²SCAN+rVV10": 49.4, "r²SCAN": 47.5, "PBEsol": 50.1, "LDA": 51.8}, "steepest_slope_as_a_field_there_and_back_MV_per_cm": {"r²SCAN+rVV10": [10.2, 8.2], "r²SCAN": [10.1, 8.1], "PBEsol": [9.9, 8.1], "LDA": [9.6, 7.8]}, "reversed_state's_energy_meV_per_formula_unit": {"r²SCAN+rVV10": 9.7, "r²SCAN": 9.7, "PBEsol": 8.7, "LDA": 8.7}, "r²SCAN+rVV10": {"tetragonal_minimum": "yes", "anions'_mean_travel_against_the_cations_A": 0.537, "effective_charge_of_an_anion_over_that_travel_e": -1.96, "images": {"charge_switched_uC_per_cm2": [0.0, 6.7, 13.3, 20.2, 27.6, 37.4, 49.0, 60.8, 71.9, 78.6, 85.6, 92.2, 98.8], "energy_meV_per_formula_unit": [0.0, 6.0, 19.3, 32.1, 36.9, 31.7, 26.0, 31.7, 37.6, 35.2, 26.2, 15.1, 9.7], "largest_force_left_eV_per_A": 0.03}}, "top": {"r²SCAN+rVV10": {"a_b_c_A": [5.217, 5.076, 5.084], "volume_per_cation_site_A3": 33.66, "by_element": {"Mg": {"coordination": 5.4, "bond_A": 2.106, "bader_charge_e": 1.77}, "Zr": {"coordination": 6.4, "bond_A": 2.14, "bader_charge_e": 2.69}, "Hf": {"coordination": 6.3, "bond_A": 2.122, "bader_charge_e": 2.73}, "O": {"coordination": 3.3, "bond_A": 2.135, "bader_charge_e": -1.36}}, "mean_anion_shifts_from_fluorite_A": {"tetragonal_along_a": 0.287, "polar_along_c": -0.111, "antipolar_along_c": -0.091}}, "gap_eV": {"r²SCAN+rVV10": 4.4, "HSE06": 5.53}}}, "with the layers changing roles": {"motion": "The spacer layers turn polar as the polar ones turn into spacers. Halfway is the Pbcn structure, or the tetragonal one where the antipolar shift vanishes.", "barrier_meV_per_formula_unit": {"r²SCAN+rVV10": 47.5, "r²SCAN": 46.2, "PBEsol": 46.1, "LDA": 44.5, "HSE06": 45.7}, "polarisation_uC_per_cm2": {"r²SCAN+rVV10": 50.3, "r²SCAN": 48.1, "PBEsol": 50.5, "LDA": 52.5}, "steepest_slope_as_a_field_there_and_back_MV_per_cm": {"r²SCAN+rVV10": [10.1, 8.7], "r²SCAN": [10.1, 8.4], "PBEsol": [10.1, 8.3], "LDA": [9.6, 7.9]}, "reversed_state's_energy_meV_per_formula_unit": {"r²SCAN+rVV10": 17.7, "r²SCAN": 17.5, "PBEsol": 18.7, "LDA": 20.5}, "antipolar_shift_near_halfway_A": {"r²SCAN+rVV10": 0.01, "r²SCAN": 0.01, "PBEsol": 0.01, "LDA": 0.01}, "r²SCAN+rVV10": {"anions'_mean_travel_against_the_cations_A": 0.548, "effective_charge_of_an_anion_over_that_travel_e": -1.96, "images": {"charge_switched_uC_per_cm2": [0.0, 5.8, 11.6, 17.8, 24.6, 28.6, 39.2, 50.1, 60.8, 69.2, 75.4, 82.8, 88.7, 94.6, 100.6], "energy_meV_per_formula_unit": [0.0, 4.6, 15.7, 28.4, 37.0, 38.5, 32.9, 29.3, 36.5, 45.0, 47.4, 41.5, 31.2, 21.7, 17.7], "largest_force_left_eV_per_A": 0.07}}, "top": {"r²SCAN+rVV10": {"a_b_c_A": [5.227, 5.084, 5.085], "volume_per_cation_site_A3": 33.78, "by_element": {"Mg": {"coordination": 5.0, "bond_A": 2.088, "bader_charge_e": 1.77}, "Zr": {"coordination": 6.3, "bond_A": 2.136, "bader_charge_e": 2.69}, "Hf": {"coordination": 6.3, "bond_A": 2.117, "bader_charge_e": 2.73}, "O": {"coordination": 3.2, "bond_A": 2.132, "bader_charge_e": -1.36}}, "mean_anion_shifts_from_fluorite_A": {"tetragonal_along_a": 0.3, "polar_along_c": -0.129, "antipolar_along_c": 0.109}}, "gap_eV": {"r²SCAN+rVV10": 4.28, "HSE06": 5.41}}}, "across the cation planes": {"motion": "The threefold oxygens go on through a plane of cations, by the Pbcm structure. That moves charge the opposite way to the other two routes.", "barrier_meV_per_formula_unit": {"r²SCAN+rVV10": 132.6, "r²SCAN": 143.5, "PBEsol": 136.3, "LDA": 133.8, "HSE06": 161.9}, "polarisation_uC_per_cm2": {"r²SCAN+rVV10": 65.9, "r²SCAN": 67.2, "PBEsol": 65.7, "LDA": 65.8}, "steepest_slope_as_a_field_there_and_back_MV_per_cm": {"r²SCAN+rVV10": [14.3, 14.4], "r²SCAN": [15.1, 15.2], "PBEsol": [14.9, 15.0], "LDA": [15.0, 15.1]}, "reversed_state's_energy_meV_per_formula_unit": {"r²SCAN+rVV10": 0.1, "r²SCAN": 0.2, "PBEsol": 0.1, "LDA": 0.1}, "r²SCAN+rVV10": {"anions'_mean_travel_against_the_cations_A": 0.704, "effective_charge_of_an_anion_over_that_travel_e": -2.0, "images": {"charge_switched_uC_per_cm2": [0.0, 8.3, 18.4, 31.7, 47.9, 66.0, 84.1, 100.0, 113.3, 123.5, 131.8], "energy_meV_per_formula_unit": [0.0, 8.2, 32.2, 71.4, 113.4, 132.4, 113.6, 72.2, 32.7, 8.4, 0.1], "largest_force_left_eV_per_A": 0.08}}, "top": {"r²SCAN+rVV10": {"a_b_c_A": [5.278, 5.001, 5.0], "volume_per_cation_site_A3": 32.99, "by_element": {"Mg": {"coordination": 5.0, "bond_A": 2.03, "bader_charge_e": 1.76}, "Zr": {"coordination": 6.1, "bond_A": 2.124, "bader_charge_e": 2.67}, "Hf": {"coordination": 6.1, "bond_A": 2.108, "bader_charge_e": 2.72}, "O": {"coordination": 3.1, "bond_A": 2.106, "bader_charge_e": -1.35}}, "mean_anion_shifts_from_fluorite_A": {"tetragonal_along_a": 0.353, "polar_along_c": 0.615, "antipolar_along_c": 0.615}}, "gap_eV": {"r²SCAN+rVV10": 3.78, "HSE06": 4.89}}}}, "easiest_uniform_route": {"r²SCAN+rVV10": "by the tetragonal structure", "r²SCAN": "by the tetragonal structure", "PBEsol": "by the tetragonal structure", "LDA": "by the tetragonal structure", "HSE06": "by the tetragonal structure"}, "lowest_free_path_found": {"search": "PET-MAD relaxed 14 paths, towards 3 reversed states. The one that was kept, by its r²SCAN+rVV10 top, began as the route by the tetragonal structure, taken as a moving front. It has 2 high summits in PET-MAD, of which r²SCAN+rVV10 refined 1.", "barrier_meV_per_formula_unit": {"r²SCAN+rVV10": 34.4, "r²SCAN": 35.5, "PBEsol": 33.2, "LDA": 27.4, "HSE06": 35.0}, "note": "Its rows of oxygen are in step at its top, as at a saddle of uniform reversal, though a single atom can lead the motion there. That top is lower than the bands above found.", "r²SCAN+rVV10": {"barrier_eV_per_cell": 1.1, "rows_of_oxygen_at_the_top": {"under a fifth of the way": 0, "on their way": 8, "over four fifths of the way": 0}}, "top": {"r²SCAN+rVV10": {"a_b_c_A": [5.211, 5.076, 5.083], "volume_per_cation_site_A3": 33.61, "by_element": {"Mg": {"coordination": 5.3, "bond_A": 2.105, "bader_charge_e": 1.77}, "Zr": {"coordination": 6.5, "bond_A": 2.143, "bader_charge_e": 2.69}, "Hf": {"coordination": 6.4, "bond_A": 2.124, "bader_charge_e": 2.73}, "O": {"coordination": 3.3, "bond_A": 2.138, "bader_charge_e": -1.36}}, "mean_anion_shifts_from_fluorite_A": {"tetragonal_along_a": 0.282, "polar_along_c": -0.1, "antipolar_along_c": -0.08}}, "gap_eV": {"r²SCAN+rVV10": 4.46, "HSE06": 5.59}}}, "changes": {"from": "Hf0.25Zr0.75O2, stress-free", "the barrier to uniform reversal by the tetragonal structure, in meV per formula unit": {"r²SCAN+rVV10": -13.9, "r²SCAN": -12.6, "PBEsol": -13.7, "LDA": -15.2, "HSE06": -12.4, "methods_agree_on_the_sign": "yes"}, "the barrier to uniform reversal with the layers changing roles, in meV per formula unit": "Not compared, as the two cases' bands pass by different structures halfway.", "the barrier to uniform reversal across the cation planes, in meV per formula unit": {"r²SCAN+rVV10": -6.0, "r²SCAN": -8.5, "PBEsol": -7.3, "LDA": -5.7, "HSE06": -10.7, "methods_agree_on_the_sign": "yes"}, "the barrier on the lowest free path found, in meV per formula unit": {"r²SCAN+rVV10": -16.7, "r²SCAN": -14.6, "PBEsol": -16.1, "LDA": -18.3, "HSE06": -14.4, "methods_agree_on_the_sign": "yes"}, "the polarisation that reverses by the tetragonal structure, in μC/cm²": {"r²SCAN+rVV10": -4.3, "r²SCAN": -4.3, "PBEsol": -4.3, "LDA": -4.7, "methods_agree_on_the_sign": "yes"}, "the polarisation that reverses across the cation planes, in μC/cm²": {"r²SCAN+rVV10": -1.0, "r²SCAN": -1.0, "PBEsol": -0.9, "LDA": -0.6, "methods_agree_on_the_sign": "yes"}}, "r²SCAN+rVV10_structure_at_the_top_by_the_tetragonal_structure": {"cell_A": [[10.435, 0.0, 0.0], [0.0, 10.152, 0.0], [0.0, 0.0, 10.168]], "fractional_positions": {"Mg": "0.9984 0.0183 0.0421", "Zr": "0.9915 0.0041 0.5286; 0.0050 0.2419 0.2736; 0.9911 0.5045 0.0261; 0.9950 0.4921 0.5151; 0.0085 0.7555 0.2680; 0.0185 0.7310 0.7589; 0.2534 0.0016 0.2711; 0.2579 0.0055 0.7820; 0.2424 0.2455 0.0266; 0.2387 0.2476 0.5286; 0.2502 0.5056 0.2757; 0.2622 0.5045 0.7818; 0.2394 0.7531 0.0255; 0.4958 0.0056 0.0273; 0.4895 0.0089 0.5254; 0.4902 0.5029 0.5223; 0.5047 0.7485 0.2791; 0.5148 0.7472 0.7761; 0.7556 0.9999 0.2672; 0.7435 0.2521 0.5174; 0.7528 0.5013 0.2740; 0.7592 0.5032 0.7736; 0.7420 0.7436 0.0320; 0.7518 0.7503 0.5245", "Hf": "0.0107 0.2359 0.7837; 0.2461 0.7519 0.5239; 0.5014 0.2495 0.2750; 0.5084 0.2522 0.7769; 0.4902 0.5071 0.0318; 0.7442 0.0128 0.7645; 0.7471 0.2406 0.0235", "O": "0.1467 0.1288 0.1577; 0.1000 0.1181 0.4027; 0.1425 0.1123 0.6521; 0.1095 0.1121 0.9052; 0.0869 0.3681 0.1325; 0.1513 0.3695 0.3869; 0.0794 0.3517 0.6291; 0.1664 0.3541 0.8738; 0.1416 0.6225 0.1449; 0.1007 0.6209 0.3949; 0.1513 0.6166 0.6472; 0.1103 0.6081 0.8949; 0.0985 0.8720 0.1323; 0.1619 0.8623 0.3776; 0.0912 0.8551 0.6182; 0.1516 0.8559 0.8704; 0.3956 0.1352 0.1466; 0.3490 0.1345 0.3964; 0.3933 0.1403 0.6485; 0.3590 0.1372 0.8984; 0.3362 0.3932 0.1279; 0.4029 0.3884 0.3783; 0.3328 0.3939 0.6275; 0.4173 0.3948 0.8795; 0.3916 0.6366 0.1497; 0.3510 0.6334 0.3970; 0.4016 0.6392 0.6468; 0.3593 0.6383 0.8995; 0.3451 0.8905 0.1275; 0.4091 0.8883 0.3825; 0.3386 0.8937 0.6287; 0.4154 0.8914 0.8781; 0.6440 0.1160 0.1428; 0.5993 0.1204 0.3923; 0.6407 0.1291 0.6429; 0.6046 0.1167 0.8927; 0.5862 0.3597 0.1280; 0.6487 0.3681 0.3823; 0.5858 0.3731 0.6357; 0.6696 0.3552 0.8751; 0.6382 0.6161 0.1522; 0.6023 0.6234 0.4037; 0.6535 0.6304 0.6540; 0.6087 0.6151 0.9028; 0.5944 0.8640 0.1339; 0.6613 0.8647 0.3828; 0.5972 0.8785 0.6374; 0.6789 0.8640 0.8825; 0.8888 0.1413 0.1503; 0.8500 0.1238 0.4002; 0.8907 0.1327 0.6493; 0.8565 0.1156 0.8965; 0.8325 0.3943 0.1203; 0.8987 0.3779 0.3777; 0.8317 0.3924 0.6223; 0.9160 0.3882 0.8752; 0.8914 0.6333 0.1477; 0.8497 0.6264 0.3969; 0.9025 0.6243 0.6401; 0.8631 0.6509 0.8915; 0.8479 0.8870 0.1231; 0.9062 0.8799 0.3897; 0.8528 0.8776 0.6602"}}, "run_times": ["tighter r²SCAN+rVV10 relaxations of the phases in our DFT code, 4 runs (95 atoms): 55 to 77 s each on 8 vCPUs (AMD EPYC 9755).", "one route's r²SCAN+rVV10 relaxations and elastic bands in our DFT code, with starts and steps from PET-MAD, 3 runs (95 atoms): 997 to 3,340 s each on 8 vCPUs (AMD EPYC 9755).", "a search for paths with PET-MAD, and its r²SCAN+rVV10 saddles in our DFT code, 2 runs (95 atoms): 953 to 1,539 s each on 16 vCPUs (AMD EPYC 9755).", "r²SCAN+rVV10 single points in our DFT code, with a search for lower electronic states and Bader charges (95 atoms): 1,698 s on 8 vCPUs (AMD EPYC 9755).", "the phases, bands and saddle relaxed again in r²SCAN, in our DFT code, with steps from PET-MAD (95 atoms): 1,592 s on 8 vCPUs (AMD EPYC 9755).", "tighter r²SCAN relaxations of the phases in our DFT code (95 atoms): 269 s on 8 vCPUs (AMD EPYC 9755).", "r²SCAN single points in our DFT code, with a search for lower electronic states (95 atoms): 673 s on 8 vCPUs (AMD EPYC 9755).", "the phases, bands and saddle relaxed again in PBEsol, in our DFT code, with steps from PET-MAD (95 atoms): 922 s on 8 vCPUs (AMD EPYC 9755).", "tighter PBEsol relaxations of the phases in our DFT code (95 atoms): 136 s on 8 vCPUs (AMD EPYC 9755).", "PBEsol single points in our DFT code, with a search for lower electronic states (95 atoms): 140 s on 8 vCPUs (AMD EPYC 9755).", "the phases, bands and saddle relaxed again in LDA, in our DFT code, with steps from PET-MAD (95 atoms): 1,349 s on 8 vCPUs (AMD EPYC 9755).", "tighter LDA relaxations of the phases in our DFT code (95 atoms): 149 s on 8 vCPUs (AMD EPYC 9755).", "LDA single points in our DFT code, with a search for lower electronic states (95 atoms): 177 s on 8 vCPUs (AMD EPYC 9755).", "HSE06 single points in our DFT code, with a search for lower electronic states (95 atoms): 61 s on one H100.", "r²SCAN+rVV10 single points in our DFT code, with a search for lower electronic states and Berry phases (95 atoms): 2,121 s on 8 vCPUs (AMD EPYC 9755).", "r²SCAN single points in our DFT code, with a search for lower electronic states and Berry phases (95 atoms): 2,372 s on 8 vCPUs (AMD EPYC 9755).", "PBEsol single points in our DFT code, with a search for lower electronic states and Berry phases (95 atoms): 489 s on 8 vCPUs (AMD EPYC 9755).", "LDA single points in our DFT code, with a search for lower electronic states and Berry phases (95 atoms): 432 s on 8 vCPUs (AMD EPYC 9755)."]}